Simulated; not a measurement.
{"material": "amorphous Ge₃₉Ga₃₀Se₃₁", "nominal_atomic_percent": {"Ga": 30.0, "Ge": 39.0, "Se": 31.0}, "how_its_cells_were_made": "A learned potential (a NEP) cooled 6 melts of about 100 atoms (starting temperature 1200 K) at 0.7 K/ps, under 0.3 GPa, and another, PET-MAD, annealed them. VASP, in r²SCAN+rVV10 without spin, then relaxed each glass's atoms and volume at 0 K. The melts were cooled under a load, which was chosen to bring six trial glasses near their measured densities. So fast a quench leaves more disorder than a real glass has, and the composition may really crystallise or unmix.", "cell": "Number 4 of 6. One cell's values scatter about the glass's.", "atoms_in_the_cell": {"Ga": 30, "Ge": 39, "Se": 31}, "structure": {"method": "A learned potential's quench, last relaxed in r²SCAN+rVV10 by our DFT code.", "cubic_cell_side_angstrom": 13.378, "positions_angstrom": {"Ga": [[12.16, 12.92, 1.74], [7.98, 5.48, 13.33], [5.37, 6.48, 7.36], [10.45, 7.72, 5.06], [6.3, 2.83, 6.27], [2.43, 0.79, 10.57], [11.8, 3.77, 7.64], [0.03, 0.71, 10.28], [3.63, 6.72, 2.62], [7.86, 9.77, 7.53], [0.72, 10.56, 8.65], [5.46, 2.51, 12.0], [7.27, 5.63, 3.48], [3.7, 6.73, 10.5], [5.21, 12.22, 5.44], [4.88, 12.23, 1.65], [11.31, 13.18, 11.06], [1.2, 6.82, 7.84], [4.1, 3.1, 7.18], [2.05, 1.44, 4.43], [0.99, 4.45, 4.98], [9.67, 9.38, 11.1], [11.11, 1.63, 0.98], [11.58, 1.56, 4.34], [8.07, 10.61, 3.46], [2.11, 2.51, 0.78], [1.15, 9.68, 1.87], [11.26, 10.75, 1.09], [4.26, 1.47, 2.69], [13.37, 6.96, 0.35]], "Ge": [[1.71, 0.15, 6.5], [7.09, 7.69, 8.59], [1.48, 9.93, 4.3], [4.73, 10.76, 9.1], [10.64, 1.93, 6.55], [6.4, 11.7, 7.52], [12.45, 9.25, 5.32], [4.17, 11.14, 12.94], [3.27, 7.71, 6.9], [6.21, 0.53, 10.76], [1.71, 10.84, 13.21], [10.7, 7.13, 10.86], [5.42, 8.62, 10.2], [0.44, 10.11, 11.13], [2.6, 12.84, 2.76], [9.81, 1.14, 12.39], [4.23, 12.45, 10.86], [8.33, 2.14, 7.42], [0.04, 12.89, 8.14], [6.39, 7.37, 0.3], [2.49, 7.67, 4.58], [5.88, 9.44, 12.48], [9.24, 6.33, 8.89], [11.11, 11.52, 5.41], [11.18, 4.75, 3.25], [11.95, 5.06, 0.86], [10.21, 5.38, 12.48], [8.02, 10.65, 12.46], [2.91, 10.03, 7.68], [7.56, 3.91, 1.79], [5.89, 2.28, 1.06], [2.84, 11.49, 5.72], [13.11, 7.75, 11.42], [4.61, 5.98, 12.71], [9.83, 12.58, 9.19], [11.2, 13.06, 7.28], [7.6, 0.13, 8.73], [10.11, 3.27, 11.13], [7.8, 13.14, 12.42]], "Se": [[0.36, 6.55, 4.19], [3.27, 3.66, 4.82], [9.64, 2.78, 2.67], [5.96, 1.05, 4.54], [6.82, 5.21, 5.77], [9.24, 12.49, 4.2], [5.97, 7.57, 2.69], [3.4, 0.99, 8.1], [3.97, 4.7, 1.29], [9.92, 10.2, 8.79], [2.32, 7.73, 0.76], [12.89, 3.03, 0.0], [12.29, 8.7, 1.85], [12.82, 12.78, 4.14], [7.06, 0.08, 1.35], [1.15, 13.19, 0.63], [12.27, 3.2, 9.98], [8.51, 3.85, 9.29], [10.37, 5.78, 6.78], [8.94, 9.85, 1.24], [0.18, 2.74, 3.46], [4.44, 4.8, 8.89], [5.65, 10.76, 3.48], [11.56, 10.83, 11.96], [3.08, 2.86, 11.67], [12.77, 8.6, 7.72], [9.58, 6.63, 3.03], [6.41, 4.74, 11.56], [1.29, 6.29, 10.26], [8.3, 8.91, 5.26], [0.75, 4.34, 7.35]]}}, "density": {"method": "The volume that VASP's r²SCAN+rVV10 gave after the learned potential's quench.", "known_error": "It was about 4% under the measured density in 32 chalcogenide glasses and films.", "g_per_cm3": 5.11}, "thermal_conductivity": {"method": "Calculated by the harmonic theory of Allen and Feldman, in r²SCAN+rVV10 without spin, by our plane-wave PAW DFT code. That relaxed the cell's atoms again at its volume, to 0.003 eV/Å, and found its force constants by perturbation theory, at 420 eV and Γ. They were interpolated to 4×4×4 wavevectors, with the long-ranged forces of the Born charges. A mode's diffusivity sums its couplings to the others by the heat flux, and we gave that sum's delta function a Gaussian's standard deviation of 0.52 meV, which is four spacings of the lower half of the modes. The modes have Bose–Einstein statistics, and the structure is frozen at every temperature. Anharmonicity, the long free paths of sound waves, any electrons' heat and a film's interfaces are left out.", "known_error": "It usually reads low, and it failed its check on changes. For about 35 chalcogenide glasses and films at room temperature, it gave a median of about 0.75 of the measured value, and 0.6 to 1.15 for eight in ten. Most bulk selenides read about 0.7, as did Ge₂Sb₂Te₅, the best-measured film, while one laboratory's films and two Te-rich glasses mostly read high. It followed the changes among bulk Ge–Ga–Se glasses, but among like tellurides it did worse than assuming none. Other temperatures are unchecked, and many such glasses soften or crystallise below 600 K.", "at_300_k_w_per_m_k": 0.314, "along_x_y_and_z_at_300_k_w_per_m_k": [0.328, 0.314, 0.302], "by_temperature_w_per_m_k": {"100 K": 0.263, "150 K": 0.292, "200 K": 0.304, "250 K": 0.311, "300 K": 0.314, "400 K": 0.318, "500 K": 0.32, "600 K": 0.321}}, "dielectric_response": {"method": "Perturbation theory in r²SCAN+rVV10 by our DFT code, on one shifted k-point, with the ions' part from the harmonic modes at Γ. One soft mode can dominate that part in a cell.", "known_error": "These weren't checked against measurements, and defect levels in a quenched cell's gap can inflate them. In 99 chalcogenide cells the electronic constant was a median 6% above that of a method in VASP, and the static one 9%. In this cell, the program warned that the k-points may be too few for this response.", "electronic_dielectric_constant": 15.2, "static_dielectric_constant": 21.3, "mean_born_charges_e": {"Ga": 2.15, "Ge": 0.32, "Se": -2.48}}, "run_times": ["r²SCAN+rVV10 relaxation, perturbation theory with a field and Allen–Feldman sums in our DFT code (100 atoms): 2,779 s on 16 vCPUs (AMD EPYC)."]}